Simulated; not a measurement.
{"formula": "NiCu5", "space_group": "Cm", "property": "Bader charges", "method": {"name": "r²SCAN, with Bader's analysis of the density", "program": "our DFT code", "known_error": "In our tests on over 100 crystals, our DFT code's and VASP's mean charges of an element differed by 0.01 e in the median, and by about 0.3 e at most, in perchlorates, where our DFT code's match a calculation with all the electrons."}, "notes": ["A Bader charge is not an oxidation state: in a salt it's usually smaller, and in an alloy it also counts how the atoms share the space.", "Our own script averages the atoms' charges, and gives any maximum of the density on a bond between two like atoms of a non-metal or metalloid to those atoms.", "Electrons between the atoms, as in an electride, count as an atom's unless the density has a maximum there."], "caution": "The crystal's structure or ground state is in some doubt; see the notes after the results.", "values": {"mean_charges_e": {"Ni": -0.08, "Cu": 0.02}, "mean_basin_volumes_Å3": {"Ni": 11.4, "Cu": 11.2}}, "structure": {"cell": {"a": 9.334, "b": 2.513, "c": 5.981, "beta": 105.84}, "sites": [["Ni", "2a", 0, 0, 0], ["Cu", "2a", 0.055, 0, 0.6115], ["Cu", "2a", 0.3344, 0, 0.6689], ["Cu", "2a", 0.3892, 0, 0.2741], ["Cu", "2a", 0.6657, 0, 0.331], ["Cu", "2a", 0.7206, 0, 0.9439]], "relaxed_in": "r²SCAN", "starting_structure": "a calculated one from the Alexandria database"}, "ground_state": {"method": "r²SCAN", "program": "our DFT code", "energy_above_hull_meV_per_atom": 28, "magnetic_order": "none"}, "notes_on_the_results": {"notes": ["The remaining notes are on the crystal's structure and ground state.", "Another structure of this formula, one from Alexandria in space group Cmmm, lies 14 meV per atom below the crystal."]}, "run_times": {"this_property": ["Our DFT code, r²SCAN single point with Bader charges (6 atoms, 1,536 k-points): 3.0 min on 4 vCPUs (Intel Xeon)."]}}